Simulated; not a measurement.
{"formula": "Li2SrVCl6", "space_group": "R3", "property": "relaxed structure and formation energy", "method": {"name": "r²SCAN+U (U = 1 eV on V)", "program": "dft", "known_error": "On oxides and halides with a U in our tests, it missed measured formation enthalpies by 0.03 eV per atom and volumes by 1% on average. Its competing phases and elements may have used any of our builds. Put on one zero, their energies agreed within 0.13 meV per atom in nine of ten, but about one magnetic run in fifty ended in another state."}, "notes": ["A learned potential took the relaxation's first steps, and DFT finished it. No distortion of lower symmetry was looked for, except any that an order of spins or orbitals brings, so the crystal may be unstable against one.", "The hull is built from a list of measured and predicted phases of these elements, in the same method. Most of those were relaxed by a learned potential and then loosely by DFT, which in a few left the potential's cell as it was.", "The energies of the metals with a U, and of O₂, F₂ and Cl₂, each have a shift that is fitted to measured formation enthalpies.", "A label such as Li1 counts that element's sites, in the structure's order.", "The formation energy is relative to bcc Li, fcc Sr (ferromagnetic in r²SCAN, unlike the real metal; the moments lower that metal by about 8 meV per Sr atom), V's fitted energy and Cl₂'s fitted energy.", "Our list of phases has no other structure of this formula, so none was compared.", "In our tests on five chlorides and bromides, the gap in r²SCAN with a U was up to 1.5 eV too narrow.", "r²SCAN+U can choose the wrong magnetic order, or give one to a crystal that really has none."], "caution": "Some of these results are doubtful; see the notes after them.", "structure": {"cell": {"a": 6.592, "c": 18.139}, "sites": [["Li", "3a", 0, 0, 0], ["Li", "3a", 0, 0, 0.4864], ["Sr", "3a", 0, 0, 0.1995], ["V", "3a", 0, 0, 0.6871], ["Cl", "9b", 0.0025, 0.3328, 0.7589], ["Cl", "9b", 0.0173, 0.6211, 0.2673]], "relaxed_in": "r²SCAN+U (U = 1 eV on V)", "before_relaxation": {"source": "a calculated one from the Alexandria database", "space_group": "R3", "cell": {"a": 6.622, "c": 18.247}, "sites": [["Li", "3a", 0, 0, 0], ["Li", "3a", 0, 0, 0.4849], ["Sr", "3a", 0, 0, 0.1988], ["V", "3a", 0, 0, 0.6865], ["Cl", "9b", 0.0037, 0.3292, 0.7586], ["Cl", "9b", 0.0208, 0.6245, 0.2682]]}}, "values": {"formation_energy_eV_per_atom": -2.107, "energy_above_hull_meV_per_atom": 53, "band_gap_eV": 3.37, "gap_is_direct": false, "least_direct_gap_eV": 3.38, "density_g_per_cm3": 2.66, "volume_Å3_per_atom": 22.75, "magnetic_order": "ferromagnetic", "kind_of_order_is_decided_in_this_method": false, "net_moment_μB_per_formula_unit": 3.0, "dimensions_of_bonding": 3, "is_polar": true, "nearest_neighbours_Å": {"Li–Cl": 2.45, "V–Cl": 2.5, "Sr–Cl": 2.84}, "neighbours": {"Li1": "6 Cl (3 at 2.45 and 3 at 2.76 Å) [LiCl₆ octahedron, uneven bonds, angles 81 to 98°]", "Li2": "6 Cl (3 at 2.48 and 3 at 2.85 Å) [LiCl₆ octahedron, uneven bonds, angles 73 to 102°]", "Sr": "6 Cl (3 at 2.84 and 3 at 2.93 Å) [SrCl₆ octahedron, angles 81 to 103°]", "V": "6 Cl (3 at 2.50 and 3 at 2.54 Å) [VCl₆ octahedron, angles 85 to 96°]", "Cl1": "2 Li at 2.48 and 2.76 Å, 1 V at 2.54 Å and 1 Sr at 2.93 Å", "Cl2": "2 Li at 2.45 and 2.85 Å, 1 V at 2.50 Å and 1 Sr at 2.84 Å"}, "shortest_distances_of_other_pairs_Å": {"Li–Sr": 3.62, "Li–V": 3.64}, "lowest_mixture_of_other_formulas": [{"formula": "Li6VCl8", "space_group": "Fm-3m", "share_of_atoms": 0.5, "formation_energy_eV_per_atom": -1.971, "structure_is_from": "the Materials Project"}, {"formula": "SrCl2", "space_group": "Fm-3m", "share_of_atoms": 0.3, "formation_energy_eV_per_atom": -2.837, "structure_is_from": "the Materials Project"}, {"formula": "VCl2", "space_group": "P-3m1", "share_of_atoms": 0.2, "formation_energy_eV_per_atom": -1.615, "structure_is_from": "the Materials Project"}], "energy_above_that_mixture_meV_per_atom": 53}, "notes_on_the_results": {"notes": ["The lowest orders that were compared lie within 1 meV per magnetic atom of each other, so in this method the crystal would order only below about 10 K, if at all, unless other pairs of spins couple more strongly.", "Through its 6 Cl, Li1 shares a face with 1 Sr, edges with 3 V, and corners with 6 Li (Li–Cl–Li 128 to 143°) and 3 Sr. Through its 6 Cl, Li2 shares a face with 1 V, edges with 3 Sr, and corners with 6 Li (Li–Cl–Li 128 to 143°) and 3 V. Through its 6 Cl, Sr shares a face with 1 Li, edges with 3 Li, and corners with 3 Li and 6 V. Through its 6 Cl, V shares a face with 1 Li, edges with 3 Li, and corners with 3 Li and 6 Sr.", "The magnetic order is undecided, since the lowest states are too close to rank with confidence.", "The gap depends on the order: in r²SCAN+U and on the same k-points, another state, with opposed spins and no net moment, has a gap that is 0.09 eV wider.", "Occupations of the d shells' natural orbitals, out of 1 for each spin, with U = 1 eV on V: V, majority 0.99 × 3, 0.15 × 2 and minority 0.12 × 2, 0.03 × 3.", "The band gap is indirect, from the zone-boundary point k = (0.5, 0, 0.5) to the zone-boundary point k = (0, 0.5, 1). Both edges of the gap belong to the majority spin. The least direct gap within one spin lies at the zone-boundary point k = (0, 0.5, 1). Here k is in the reciprocal axes of the conventional cell."]}, "run_times": {"relaxation_and_ground_state": ["The learned potential PET-OMat, first guess at the structure, which DFT may not use (10 atoms): 13 s on 4 vCPUs (AMD EPYC).", "r²SCAN+U single point, 5 runs: from 6 s (10 atoms, 3×3×3 k-mesh, light settings) to 20 s (10 atoms, 50 k-points, spin-polarised) on 4 vCPUs (Intel Xeon), summing to 65 s.", "r²SCAN+U single point, 4 runs (spin-polarised): from 8 s (20 atoms, 16 k-points, light settings) to 18 s (20 atoms, 100 k-points) on 16 vCPUs (Intel Xeon), summing to 52 s.", "r²SCAN+U relaxation (10 atoms, 50 k-points, spin-polarised, 5 steps): 14 s on 16 vCPUs (Intel Xeon).", "r²SCAN+U single point with band energies, 3 runs (10 atoms, 200 k-points, spin-polarised): from 23 s (bands at 15 k-points) to 89 s (bands at 63 k-points) on 16 vCPUs (Intel Xeon), summing to 2.3 min.", "Together these used 60 vCPU-minutes."]}}